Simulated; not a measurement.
{"film": "amorphous In–Ga–Zn oxide (In:Ga:Zn = 1:3:6)", "defect": "one added H", "method": "Plane-wave PAW DFT in VASP 6.6.1, with the potentials In_d, Ga_d_GW, Zn, O and H, at 450 eV, in a periodic amorphous cell of about 72 metal atoms, made self-consistent at the one k-point (¼, ¼, ¼). Each run begins with a rough one in PBEsol, which in a charged cell gives a BRMIX warning, as it starts from neutral atoms. Every run is a single point at a structure that r²SCAN relaxed in our DFT code, in a cell that a learned potential had quenched. A defect's structure is a minimum from a search about one site. It needn't be the lowest there, nor its charge the stable one. The cell has one defect for about 100 O, and a uniform background cancels any charge. Its O are matched to the perfect film's by the least movement, which also names any vacant site, and a distance from the defect is from the nearest of that site and its H. r²SCAN and LAK are meta-GGAs, and HSE06 is a screened hybrid. A quadrupole coupling, as NMR sees it, is C_Q = eQV_zz/h, where V_zz is the largest principal value in size of the electric field gradient at the nucleus, with the atoms at rest and no spin. η is that tensor's asymmetry, from 0 to 1, and near 1 the sign of C_Q means little. Q is 2.85783 for ²H, −25.58 for ¹⁷O, 772 for ¹¹⁵In, 107 for ⁷¹Ga and 122 for ⁶⁷Zn, in mb (Pyykkö, Mol. Phys. 116, 1328, 2018), the last good to 8%. The cores are frozen, so their polarisation is left out. The atoms described are any H, any hydroxyl's O, the nearest metal to any H on metal and, where electrons are trapped, the nearby metal or pair of metals whose spheres gain most s electrons in r²SCAN. Beside an H, those must also match the metals that hold the electrons in our DFT code. If that leaves no O or no metal, the most changed one is added, which is that within 4 Å whose 1s level the defect moves most, up or down. In, Ga and Zn count as bonded to O within 2.65, 2.35 and 2.5 Å, and to H within 2.45, 2.2 and 2.25, and H to O within 1.3.", "film's_making": "The film is modelled by 8 cubic, periodic and stoichiometric cells of 154 atoms, with no surface and no hydrogen of their own. A learned potential cooled each from a melt, at 10 K/ps from 1,900 to 700 K, at no pressure. r²SCAN relaxed the cells to zero pressure, though a cube keeps a shear stress of about 1 GPa, and aged them: it put a vacancy (neutral, and +2) or a proton at each O, or a hydride beside each metal atom, relaxed, undid that and relaxed again, and kept any form that was over 0.04 eV lower with no O–O or metal–metal bond. A wider search can still find lower ones. A sputtered or ALD film isn't made so, and its structure may differ.", "known_errors": "Against PySCF's r²SCAN with all electrons in 11 small molecules, the gradients at In, Ga and Zn were on average 10 to 12% too small with the usual potentials, and 2 to 4% with semicore ones, which free the next s and p shells. With either they were about 4% too small at O, and 3% too large at H. In four cells of amorphous InGaZnO₄, semicore potentials raised In's by 10%, Ga's by 9% and Zn's by 4%. No value here is corrected for that. In five defects' cells with the usual potentials, a cutoff of 600 eV or four k-points moved an element's in r²SCAN by under 1% on average. No larger cell was tried, and no second code has repeated a film.", "lab_check": "Against seven measured couplings of Zn, Ga and O in crystalline oxides and hydroxides, r²SCAN's median miss was 20%, which misses our bar of 15%, LAK's 20% and HSE06's 18%. r²SCAN's were 20 to 26% too small at three Ga, 43% at the one Zn, and up to 17% too large at three O. With semicore potentials, which we tried afterwards, its median miss was 18%. We found none at In or H, or in a film.", "series": "Quadrupole couplings: added H atoms in amorphous In–Ga–Zn oxide (In:Ga:Zn = 1:3:6)", "cell": {"name": "cell 7, site 102", "atoms_with_no_defect": "In7 Ga21 Zn42 O84", "side_Å": 12.59, "film's_density_g/cm³": 5.44}, "charge": "−1", "hydrogen_is": "H on metal", "atoms_within_4_Å_of_the_defect_or_described_below,_by_their_numbers_in_this_cell,_xyz_in_Å": "H 154: 0.00 0.00 0.00; Zn 49: 0.95 -0.48 1.23; Zn 34: 0.58 1.36 -0.87; O 137: 0.98 0.08 -2.30; O 90: -2.40 -0.14 1.03; Zn 53: -2.08 1.78 0.65; O 92: -1.05 2.37 -1.12; O 78: 1.99 1.03 1.74; Zn 28: 1.92 -1.53 -1.44; Ga 21: -2.60 -1.16 -0.50; O 108: -0.06 -0.83 2.80; O 102: 2.35 -1.72 0.54; O 81: -2.31 -0.20 -2.01; Zn 65: -0.73 -0.19 -3.14; Zn 50: 0.94 2.70 1.61; O 76: -1.80 -2.77 -0.25; Ga 10: -1.86 -0.79 2.64; O 141: 1.90 2.76 -0.24; O 126: -0.93 2.62 1.94; Zn 44: -2.76 1.65 -1.82; O 138: 0.83 -3.14 -1.83; Ga 9: -0.33 -3.83 -0.56; Zn 40: 3.45 1.82 0.55", "about_this_form": ["This form came from a search for H on metal, which usually isn't the lowest at this charge: in r²SCAN a hydroxyl beside a metal–metal bond is often lower.", "The film doesn't go back once this defect is undone, so its changes include a lasting rearrangement."], "nuclei": [{"nucleus": "²H of atom 154", "is": "an H on metal", "neighbours_(and_how_many_O_each_metal_has)": "Zn at 1.63 Å (3 O), Zn at 1.72 Å (3 O); nearest O at 2.50 and 2.62 Å", "C_Q_MHz": {"r²SCAN": 0.055, "LAK": 0.057, "HSE06": 0.057}, "η": {"r²SCAN": 0.59, "LAK": 0.58, "HSE06": 0.6}}, {"nucleus": "¹⁷O of atom 78", "is": "the most changed O within 4 Å", "neighbours_(and_how_many_O_each_metal_has)": "Zn at 1.90 Å (3 O), Zn at 1.95 Å (4 O), Zn at 1.98 Å (4 O), Zn at 2.04 Å (4 O)", "from_the_defect_Å": 2.84, "in_the_perfect_film": "Zn at 1.87 Å (3 O), Zn at 2.10 Å (4 O), Zn at 2.13 Å (4 O), Zn at 2.21 Å (4 O), Zn at 2.22 Å (5 O)", "moved_from_there_Å": 0.72, "in_the_perfect_film_in_r²SCAN": {"C_Q_MHz": 3.52, "η": 0.58}, "C_Q_MHz": {"r²SCAN": -1.25, "LAK": -1.18, "HSE06": -1.29}, "η": {"r²SCAN": 0.92, "LAK": 0.94, "HSE06": 0.94}}, {"nucleus": "⁶⁷Zn of atom 49", "is": "the nearest metal to an H on metal", "neighbours": "O at 1.90, 1.90 and 2.00 Å; H at 1.63 Å; nearest metal Zn at 2.82 Å", "from_the_defect_Å": 1.63, "in_the_perfect_film": "O at 1.84, 1.87 and 1.90 Å; nearest metal Zn at 3.03 Å", "moved_from_there_Å": 0.47, "in_the_perfect_film_in_r²SCAN": {"C_Q_MHz": 60.0, "η": 0.19}, "C_Q_MHz": {"r²SCAN": 8.3, "LAK": 8.3, "HSE06": 8.7}, "η": {"r²SCAN": 0.78, "LAK": 0.81, "HSE06": 0.77}}], "other_atoms_within_4_Å": {"columns": "the atom (and its neighbours), its distance from the defect in Å, C_Q in MHz in the perfect film in r²SCAN, the same here in r²SCAN, LAK and HSE06, and η here in r²SCAN", "rows": ["Zn 34 (3 O and 1 H, was 4 O) 1.72 24.5 -14.6 -14.7 -14.9 0.90", "O 137 (Zn4) 2.50 -1.79 -1.85 1.84 -1.84 0.94", "O 90 (Ga2Zn) 2.62 5.49 5.91 5.60 6.04 0.39", "Zn 53 (4 O) 2.82 -23.5 25.8 26.3 26.0 0.77", "O 92 (Zn4) 2.82 4.38 3.77 3.57 3.88 0.17", "Zn 28 (4 O) 2.84 -12.9 13.5 13.8 13.6 0.85", "Ga 21 (4 O) 2.89 -12.9 -11.4 -11.5 -12.0 0.61", "O 108 (GaZn2) 2.92 -3.05 3.45 3.23 3.58 0.34", "O 102 (GaZn3) 2.96 1.28 -1.77 -1.70 -1.87 0.66", "O 81 (GaZn2) 3.07 4.31 4.52 4.27 4.64 0.65", "Zn 65 (4 O) 3.23 33.1 33.2 33.8 33.8 0.54", "Zn 50 (4 O, was 5 O) 3.28 -16.4 -20.3 -20.6 -21.0 0.81", "O 76 (Ga2Zn) 3.31 4.47 4.42 4.01 4.65 0.96", "Ga 10 (4 O) 3.33 18.3 18.6 18.6 19.2 0.48", "O 141 (GaZn3) 3.36 -2.22 1.87 1.67 1.98 0.78", "O 126 (GaZn2) 3.39 3.16 3.84 3.62 3.99 0.09", "Zn 44 (4 O) 3.70 -15.4 -14.1 -14.3 -14.6 0.65", "O 138 (Ga2Zn) 3.73 5.93 6.01 5.59 6.21 0.26", "Ga 9 (4 O) 3.89 10.7 -10.3 -10.2 -10.6 0.96", "Zn 40 (4 O) 3.93 33.2 23.3 23.7 23.7 0.82"]}, "run_times": ["r²SCAN ground state, with core levels and field gradients, in VASP, 2 runs (154 to 155 atoms): 461 to 504 s each on 16 vCPUs (AMD EPYC).", "LAK ground state, with core levels and field gradients, in VASP (155 atoms): 933 s on 16 vCPUs (AMD EPYC).", "HSE06 ground state, with core levels and field gradients, in VASP (155 atoms): 3,962 s on 16 vCPUs (AMD EPYC)."]}